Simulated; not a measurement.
{"formula": "C12H14I6N2", "space_group": "P-1", "property": "electric field gradients and quadrupole couplings", "method": {"name": "r²SCAN+rVV10", "program": "dft", "known_error": "In our tests on 74 crystals, 83 quadrupole couplings of various elements lay typically 10% from the measured ones, and within 25% four times in five, though small ones can be far off."}, "notes": ["The gradients are for atoms at rest. Vzz is the tensor's principal value of largest size. A coupling is the size of eQVzz/h, for the isotope's tabulated quadrupole moment Q (Stone, IAEA, INDC(NDS)-0833, 2021). A site's number counts its element's sites in the structure's order.", "Spin–orbit coupling is left out, which can move the gradients at and beside I. In our tests it moved some heavy elements' by next to nothing, and Bi's in Bi₂Se₃ by over half.", "Our tests had no ²H, and no ¹⁴N in a molecule. Where water or a CH₃, NH₃ or NH₄ group turns, a measured coupling is an average, and can be far smaller.", "The remaining notes are on the crystal's structure and ground state.", "With spin–orbit coupling a gap in r²SCAN+rVV10 is usually too narrow, so it needn't be nearer the real one than the gap without."], "caution": "The crystal's structure or ground state is in some doubt; see the notes after the results.", "values": {"sites": {"C1": {"Vzz_1e21_V_per_m2": 3.43, "asymmetry": 0.32}, "C2": {"Vzz_1e21_V_per_m2": -3.3, "asymmetry": 0.55}, "C3": {"Vzz_1e21_V_per_m2": 3.11, "asymmetry": 0.2}, "C4": {"Vzz_1e21_V_per_m2": 4.21, "asymmetry": 0.03}, "C5": {"Vzz_1e21_V_per_m2": 3.17, "asymmetry": 0.22}, "C6": {"Vzz_1e21_V_per_m2": -3.46, "asymmetry": 0.65}, "H1": {"Vzz_1e21_V_per_m2": 2.7, "asymmetry": 0.1, "isotope": "2H", "quadrupole_coupling_size_MHz": 0.187, "highest_NQR_line_MHz": 0.145}, "H2": {"Vzz_1e21_V_per_m2": 2.75, "asymmetry": 0.09, "isotope": "2H", "quadrupole_coupling_size_MHz": 0.19, "highest_NQR_line_MHz": 0.147}, "H3": {"Vzz_1e21_V_per_m2": 2.66, "asymmetry": 0.08, "isotope": "2H", "quadrupole_coupling_size_MHz": 0.184, "highest_NQR_line_MHz": 0.142}, "H4": {"Vzz_1e21_V_per_m2": 2.83, "asymmetry": 0.08, "isotope": "2H", "quadrupole_coupling_size_MHz": 0.195, "highest_NQR_line_MHz": 0.151}, "H5": {"Vzz_1e21_V_per_m2": 2.8, "asymmetry": 0.09, "isotope": "2H", "quadrupole_coupling_size_MHz": 0.194, "highest_NQR_line_MHz": 0.15}, "H6": {"Vzz_1e21_V_per_m2": 2.66, "asymmetry": 0.08, "isotope": "2H", "quadrupole_coupling_size_MHz": 0.183, "highest_NQR_line_MHz": 0.141}, "H7": {"Vzz_1e21_V_per_m2": 2.7, "asymmetry": 0.1, "isotope": "2H", "quadrupole_coupling_size_MHz": 0.187, "highest_NQR_line_MHz": 0.144}, "N": {"Vzz_1e21_V_per_m2": -2.2, "asymmetry": 0.14, "isotope": "14N", "quadrupole_coupling_size_MHz": 1.09, "highest_NQR_line_MHz": 0.853}, "I1": {"Vzz_1e21_V_per_m2": 69.9, "asymmetry": 0.07, "Vzz_axis": "towards a neighbouring I", "isotope": "127I", "quadrupole_coupling_size_MHz": 1164, "highest_NQR_line_MHz": 349}, "I2": {"Vzz_1e21_V_per_m2": 140, "asymmetry": 0.02, "Vzz_axis": "towards a neighbouring I", "isotope": "127I", "quadrupole_coupling_size_MHz": 2329, "highest_NQR_line_MHz": 699}, "I3": {"Vzz_1e21_V_per_m2": 68.6, "asymmetry": 0.06, "Vzz_axis": "towards a neighbouring I", "isotope": "127I", "quadrupole_coupling_size_MHz": 1142, "highest_NQR_line_MHz": 342}}}, "structure": {"cell": {"a": 7.592, "b": 7.626, "c": 9.363, "alpha": 94.34, "beta": 85.97, "gamma": 107.68}, "sites": [["C", "2i", 0.0199, 0.0408, 0.4297], ["C", "2i", 0.0774, 0.9117, 0.7995], ["C", "2i", 0.1162, 0.9956, 0.6713], ["C", "2i", 0.13, 0.2995, 0.0352], ["C", "2i", 0.1949, 0.1581, 0.3919], ["C", "2i", 0.2281, 0.2356, 0.2609], ["H", "2i", 0.0145, 0.2421, 0.9661], ["H", "2i", 0.1806, 0.9306, 0.878], ["H", "2i", 0.1455, 0.4449, 0.0626], ["H", "2i", 0.2553, 0.0852, 0.6518], ["H", "2i", 0.3092, 0.1924, 0.4619], ["H", "2i", 0.2582, 0.2858, -0.0177], ["H", "2i", 0.3623, 0.326, 0.2274], ["N", "2i", 0.0929, 0.2014, 0.1681], ["I", "2i", 0.2408, 0.5338, 0.709], ["I", "2i", 0.3139, 0.6948, 0.4276], ["I", "2i", 0.3958, 0.838, 0.1395]], "relaxed_in": "r²SCAN+rVV10", "starting_structure": "a measured one from the Crystallography Open Database"}, "ground_state": {"method": "r²SCAN+rVV10", "program": "dft", "energy_above_hull_meV_per_atom": 155, "magnetic_order": "none"}, "notes_on_the_results": {"notes": ["By Löwdin's projections, I1's p orbital along the axis of Vzz holds 1.46 electrons, and the two across it 1.95 each on average; I2's p orbital along the axis of Vzz holds 1.09 electrons, and the two across it 1.96 each on average; I3's p orbital along the axis of Vzz holds 1.46 electrons, and the two across it 1.95 each on average. These counts move charge from anions to cations, so they compare only between sites with like neighbours, and to about 0.03 electron. In our tests such counts followed large changes of a gradient, but not always those of about 10%.", "The remaining notes are on the crystal's structure and ground state.", "The crystal's relaxation moved far from the starting structure.", "Its volume ends 5% smaller than in the measured structure from which it began. The calculation leaves out thermal and zero-point expansion.", "In our tests on crystals of molecules, so narrow a gap in r²SCAN+rVV10 was typically 25 to 40% narrower than HSE06's, which may itself be too narrow."]}, "run_times": {"this_property": ["r²SCAN+rVV10 single point with electric field gradients (34 atoms, 80 k-points): 21 s on 16 vCPUs (AMD EPYC).", "r²SCAN+rVV10 single point (34 atoms, 80 k-points): 27 s on 16 vCPUs (AMD EPYC).", "Together these used 13 vCPU-minutes."]}}